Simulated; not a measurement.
{"formula": "PtAg2Au5", "space_group": "Pbam", "property": "optical response and colour of a metal", "method": {"name": "r²SCAN", "program": "dft", "known_error": "In our tests on 21 metals, its reflectance near 633 nm missed the measured one by 4 percentage points in the median, but by 19 to 28 in copper, TiN and AuAl₂, and in an earlier test by 38 in VN."}, "notes": ["The spectrum is that of independent particles, without local fields or spin–orbit coupling. The free electrons' damping isn't calculated, but taken as 0.1 eV. The transitions between bands are smeared by 0.1 eV, and their lifetimes, which would smooth peaks and dips, are left out.", "A reflectance is a flat surface's at normal incidence, and the colour is that of its mirror reflection in daylight. They and ε are means over polarisations. The film is free-standing and has that mean ε, and the sunlight is AM1.5G. The sphere is far smaller than the wavelength, and a value for a range is a mean over photon energy.", "r²SCAN puts the filled d bands of Ag and Au too high, so any transitions from them begin too low, in a true metal by some tenths of an eV.", "The lowest plasmon is taken as the first energy at which ε₁ rises through zero with an ε₂ under 2, or under 5 if that zero is sharp."], "values": {"unscreened_plasma_energy_of_free_electrons_eV": 6.62, "least_unscreened_plasma_energy_over_polarisations_eV": 6.48, "polarisation_of_plasmon_and_onset": "none, as they are those of the mean ε", "lowest_plasmon_eV": null, "interband_onset_eV": null, "reflectance_percent": {"450 nm": 53, "550 nm": 59, "633 nm": 66, "650 nm": 67}, "permittivity_at_633_nm": {"ε1": -9.7, "ε2": 12}, "interband_ε2": {"0.5 eV": 56, "0.75 eV": 48, "1 eV": 19, "1.25 eV": 12, "1.5 eV": 13, "2 eV": 11, "3 eV": 8.5, "5 eV": 4.7}, "plasmonic_quality_−ε1/ε2_at_633_nm": 0.82, "colour_CIELAB": {"L*": 82, "a*": 2, "b*": 7, "C*": 7}, "sunlight_absorbed_by_an_opaque_piece_percent": 28, "daylight_through_a_10_nm_film_percent": 35, "width_of_hyperbolic_range_eV": 0.0, "absorption_of_a_small_sphere_in_water_um2_per_um3": {"400 to 700 nm": 24, "700 to 1350 nm": 3.9}, "mean_interband_ε2_from_800_to_2500_nm": 27}, "structure": {"cell": {"a": 5.777, "b": 11.53, "c": 4.104}, "sites": [["Pt", "2a", 0, 0, 0], ["Ag", "4h", 0.2449, 0.3748, 0.5], ["Au", "2c", 0, 0.5, 0], ["Au", "4g", 0.0073, 0.7517, 0], ["Au", "4h", 0.2408, 0.1223, 0.5]], "relaxed_in": "r²SCAN", "starting_structure": "a calculated one from the Alexandria database"}, "ground_state": {"method": "r²SCAN", "program": "dft", "energy_above_hull_meV_per_atom": 5, "magnetic_order": "none"}, "notes_on_the_results": {"notes": ["The free electrons' plasma energy is 6.62 eV (6.5 along a, 6.7 along b and 6.7 along c). The mean ε₁ first rises through zero at 5.73 eV, but with an ε₂ of 4.1 that is too damped to count as a plasmon. With such a loss a zero counts only if its width is under a fifth of its energy, and this one's width is more than that energy. The mean ε has no plasmon up to 24 eV.", "The mean ε₂ of the transitions between bands is already over 1 at 0.3 eV, the lowest energy that is looked at, so no onset is given.", "At 633 nm, depending on the polarisation, it reflects 68% along a, 64% along b and 66% along c, a contrast of 4 points.", "The absorption of a small sphere of it in water has no strong, clear peak between 0.5 and 5 eV, but rises to 85 μm² per μm³ by 5 eV. The sphere's plasmon needs ε₁ near −3.5 and a small ε₂.", "From 5.54 eV to 5.82 eV, ε₁ is negative for one polarisation and positive for another. But to count as hyperbolic it has to be larger in size than ε₂ in both, and no such range is 0.05 eV wide. Within that stretch it comes nearest at 5.68 eV, where ε is −0.11 + 4.1i along a, −0.11 + 4.1i along b and 0.11 + 4.2i along c."]}, "run_times": {"this_property": ["r²SCAN single point with independent-particle optics (16 atoms, 216 k-points, 245 bands, k·p interpolation between the k-points): 6.1 min on 4 vCPUs (Intel Xeon)."]}}